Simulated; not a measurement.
{"formula": "Ca5AuZn2", "space_group": "I4/mcm", "property": "surface energy and work function", "of": {"face": "(1 1 0)", "termination": "half a plane of Ca2Au2, with 2 Ca at 0.79 Å beneath it as cut"}, "method": {"name": "r²SCAN on a slab", "program": "dft", "known_error": "In our r²SCAN tests, work functions were 0.2 eV too low on average and up to 0.7 (37 faces of 16 crystals), and five elements' mean surface energies within 21% of measurement; compounds' are untested."}, "notes": ["The surface stress is rough: in our test on one face of a metal, it went from 0.8 to 1.9 N/m with the mesh and the thickness.", "The cut leaves half of one plane on each side, and a face that ends in a whole plane can have very different values.", "The slab is bare and stoichiometric. A learned potential (PET-OMat) chose its cut and starting positions, from which r²SCAN relaxed it. A reconstruction may have been missed, and no other thickness was tried.", "The values leave out spin–orbit coupling."], "values": {"surface_energy_J_per_m2": 0.75, "work_function_eV": 2.67, "tensile_surface_stress_averaged_over_directions_N_per_m": 0.5, "outer_atoms_move_out_from_slab_middle_A": {"Au": -0.47, "Ca": 0.2}}, "structure": {"cell": {"a": 7.557, "c": 15.951}, "sites": [["Ca", "4c", 0, 0, 0], ["Ca", "16l", 0.1761, 0.6761, 0.1499], ["Au", "4a", 0, 0, 0.25], ["Zn", "8h", 0.3863, 0.8863, 0]], "relaxed_in": "r²SCAN", "starting_structure": "a calculated one from the Alexandria database", "slab": {"atoms": 32, "thickness_A": 10.7, "surface_cell": {"a": 9.6, "b": 9.6, "gamma": 112.4}}}, "ground_state": {"method": "r²SCAN", "program": "dft", "energy_above_hull_meV_per_atom": 14, "magnetic_order": "none"}, "notes_on_the_results": {"notes": ["Relaxing forms new Ca–Au bonds of 3.07 Å in place of severed ones.", "The cut breaks 21.1 Ca–Ca (3.56 to 3.94 Å), 11.7 Ca–Au (3.21 to 3.99 Å) and 9.4 Ca–Zn (3.04 to 3.28 Å) bonds per nm², for the two new faces together.", "Another cut of this face gives 0.73 J/m², as the mean of its two sides.", "Another cut of this face gives 0.75 J/m², as the mean of its two sides."]}, "run_times": {"this_property": ["The learned potential PET-OMat, first guess at the structure, which DFT may not use (16 atoms): 7 s on 4 vCPUs (AMD EPYC).", "The learned potential PET-OMat, screening and relaxations of candidate slabs, 3 runs (at most 112 atoms): from 66 s (1 face) to 4.9 min (13 faces) on 16 vCPUs (AMD EPYC), summing to 7.4 min.", "r²SCAN relaxation in a fixed cell, 7 runs (cell with vacuum): from 33 s (32 atoms, 16 k-points, 4 steps) to 8.5 min (64 atoms, 12 k-points, 8 steps) on 16 vCPUs, summing to 19 min.", "r²SCAN single point, 11 runs: from 33 s (32 atoms, 36 k-points, cell with vacuum) to 3.2 min (16 atoms, 480 k-points) on 16 vCPUs, summing to 17 min.", "Together these used 11 vCPU-hours.", "These runs were for 7 cuts of its faces together."]}}